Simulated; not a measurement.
{"material": "amorphous Al₆₃P₃₀Si₇ oxide", "family": "silicate glasses and oxynitrides", "design": {"base": "Al", "second": "P", "second_percent": 30, "third": "Si", "third_percent": 7, "fourth": null, "fourth_percent": 0, "nitrogen": 0}, "nominal_atomic_percent": {"Al": 22.22, "O": 64.73, "P": 10.58, "Si": 2.47}, "method": "One cell of this glass, which learned potentials quenched from the melt and DFT then relaxed. One cell's values scatter about the glass's. Springs kept the hot anions from pairing. So fast a quench leaves more disorder than a real glass has, and the composition may really crystallise or unmix. VASP then calculated the cells in r²SCAN+rVV10 at one k-point, without spin. A cell counts as relaxed if no force is over 0.15 eV/Å. A learned potential proposes how the ions follow a strain or a field, and directions in which it slides are pinned. That can leave one cell's modulus a fifth too high. The moduli are Voigt's averages, an upper bound. Neighbours are counted within 1.32 times the cation's usual distance to its three nearest anions, and their means are over the cations. The mean bond length averages each kind of bond's median. The formation energy is from the elements' crystals and molecules, whose runs had their own cutoff and k-meshes, with no correction. The electrons' responses are plain r²SCAN's. The spectrum is of independent electrons on a finer mesh, with the empty bands raised by HSE06's shift. Tauc's line is fitted where α is 30,000 to 200,000 per cm, and no gap is given where it ends well below the cells' lowest transitions. The index is at 633 nm, from ε∞ in a finite field, with that spectrum's dispersion.", "check_against_measurements": {"summary": "Against measurements on dense films and bulk glasses of oxides and oxynitrides, this method's mean error, and its root-mean-square error in a change, were: density 1% low and 5% (45 cases); Young's modulus 18% low and 21% (29 cases); index 1% high and 3% (34 cases); dielectric constant κ 3% low and 37% (76 cases); Tauc gap 13% low and 23% (31 cases, and 1 with no value). Over amorphous materials of all sorts, they were 1% high and 2% for 50 bond lengths, and 1% high and 13% for 53 coordination numbers. No formation energy or thermal conductivity was compared.", "properties": {"density": {"bar": "met", "least_change_taken_as_resolved": "12%"}, "Young's modulus": {"bar": "missed, with an error in a change of 21% (23% among films), against a bar of 11% and 64% for predicting no change", "least_change_taken_as_resolved": "26%"}, "refractive index": {"bar": "missed, with an error in a change of 4.1% among films, against a bar of 3.5% and 19% for predicting no change", "least_change_taken_as_resolved": "7%"}, "dielectric constant κ": {"bar": "missed, with an error in a change of 37% (45% among films), against a bar of 15% and 90% for predicting no change", "least_change_taken_as_resolved": "45%"}, "Tauc gap": {"bar": "missed, with an error in a change of 23%, against a bar of 9% and 39% for predicting no change", "least_change_taken_as_resolved": "26%"}, "mean bond length": {"bar": "missed, with an error in a change of 2.7% among films, against a bar of 2% and 22% for predicting no change", "least_change_taken_as_resolved": "4%"}, "mean coordination number": {"bar": "missed, with an error in a change of 13% (15% among films), against a bar of 10% and 69% for predicting no change", "least_change_taken_as_resolved": "17%"}}}, "atoms_in_the_cell": {"Al": 23, "O": 66, "P": 11, "Si": 2}, "density_g_per_cm3": 2.748, "youngs_modulus_gpa": 97.331, "mean_coordination": 4.222, "mean_bond_length_angstrom": 1.699, "formation_energy_ev_per_atom": -2.935, "static_dielectric_constant": 5.691, "refractive_index": 1.571, "tauc_gap_ev": 6.284, "bulk_modulus_gpa": 65.254, "shear_modulus_gpa": 38.889, "electronic_dielectric_constant": 2.44, "hse06_gap_between_levels_at_gamma_ev": 6.014, "failures": [], "structure_from_the_learned_potential": {"cubic_cell_side_angstrom": 10.746, "positions_angstrom": {"Al": [[7.766, 0.231, 7.497], [4.85, 1.359, 2.761], [9.875, 4.304, 9.321], [9.868, 9.175, 8.7], [0.043, 0.041, 0.514], [9.124, 10.182, 5.499], [8.416, 4.774, 4.207], [6.96, 7.424, 1.93], [5.402, 0.221, 5.661], [9.367, 2.589, 5.81], [0.011, 5.576, 6.262], [1.346, 3.197, 4.641], [5.283, 5.661, 10.687], [1.026, 6.491, 8.925], [4.296, 4.023, 8.061], [3.399, 4.16, 2.751], [0.726, 8.52, 4.805], [5.453, 6.711, 6.703], [10.426, 0.8, 3.587], [3.124, 5.632, 5.525], [3.963, 7.884, 1.279], [2.773, 0.043, 9.453], [2.027, 1.641, 1.615]], "O": [[6.636, 7.815, 6.018], [5.959, 3.548, 8.248], [6.638, 10.405, 10.187], [8.311, 4.23, 8.556], [2.56, 6.837, 8.165], [4.606, 9.416, 0.661], [2.41, 0.564, 7.793], [8.4, 6.458, 4.786], [3.982, 7.066, 10.206], [6.08, 4.307, 0.698], [5.692, 0.8, 1.343], [10.317, 2.079, 7.344], [2.345, 2.97, 0.335], [1.524, 4.769, 5.588], [10.739, 9.077, 1.031], [1.975, 1.971, 5.733], [10.715, 10.168, 4.741], [8.39, 8.903, 4.652], [7.419, 9.045, 1.35], [1.505, 5.162, 10.109], [6.575, 7.678, 3.575], [6.835, 5.506, 6.958], [3.231, 5.105, 1.234], [9.057, 9.68, 7.24], [10.541, 0.157, 9.186], [3.666, 5.19, 4.011], [3.031, 2.916, 7.778], [3.01, 9.084, 9.134], [0.651, 7.941, 3.153], [2.172, 7.895, 1.094], [7.308, 2.494, 2.272], [9.661, 4.924, 2.776], [4.261, 1.4, 6.232], [8.418, 6.639, 1.415], [2.387, 9.02, 4.95], [3.256, 0.868, 2.546], [8.442, 0.997, 6.019], [8.939, 0.154, 0.556], [10.316, 2.606, 9.722], [9.59, 4.814, 0.225], [4.014, 7.283, 5.469], [6.411, 5.781, 9.328], [4.754, 9.617, 4.794], [6.069, 1.083, 4.134], [6.226, 10.544, 7.064], [0.305, 7.247, 5.89], [3.911, 4.512, 9.759], [8.682, 0.613, 3.531], [0.222, 7.968, 9.073], [10.731, 5.322, 8.086], [10.577, 2.289, 4.503], [1.757, 0.439, 0.09], [8.514, 8.947, 9.803], [9.592, 4.402, 5.676], [0.145, 6.554, 1.226], [3.815, 8.103, 3.066], [4.248, 5.272, 6.847], [4.877, 3.154, 2.663], [8.385, 1.281, 8.748], [0.385, 0.987, 2.022], [1.983, 3.148, 2.989], [7.975, 3.001, 4.656], [4.385, 0.649, 9.913], [6.943, 4.924, 3.175], [4.861, 7.78, 7.997], [5.474, 6.875, 1.248]], "P": [[7.497, 7.682, 4.785], [9.898, 1.54, 8.712], [3.616, 7.733, 8.846], [7.951, 9.813, 0.17], [9.579, 5.681, 1.465], [2.911, 1.676, 6.876], [0.779, 7.943, 1.655], [6.918, 4.764, 8.284], [2.667, 4.401, 10.724], [5.259, 10.688, 0.188], [3.754, 8.52, 4.512]], "Si": [[6.363, 3.829, 2.17], [7.559, 1.747, 3.685]]}}, "structure_relaxed_by_dft": {"cubic_cell_side_angstrom": 10.78, "positions_angstrom": {"Al": [[7.801, 0.223, 7.504], [4.844, 1.359, 2.793], [9.889, 4.321, 9.348], [9.905, 9.206, 8.699], [0.047, 0.053, 0.502], [9.146, 10.22, 5.482], [8.461, 4.778, 4.207], [6.993, 7.465, 1.902], [5.422, 0.206, 5.675], [9.411, 2.585, 5.816], [0.031, 5.57, 6.281], [1.356, 3.193, 4.663], [5.279, 5.68, 10.751], [1.019, 6.502, 8.965], [4.306, 4.056, 8.1], [3.415, 4.169, 2.771], [0.719, 8.536, 4.805], [5.447, 6.76, 6.728], [10.463, 0.792, 3.581], [3.136, 5.644, 5.547], [3.98, 7.915, 1.297], [2.782, 0.045, 9.485], [2.024, 1.657, 1.612]], "O": [[6.619, 7.837, 5.989], [5.978, 3.601, 8.281], [6.66, 10.471, 10.254], [8.325, 4.298, 8.592], [2.558, 6.875, 8.229], [4.648, 9.436, 0.675], [2.436, 0.574, 7.825], [8.393, 6.451, 4.814], [3.999, 7.096, 10.254], [6.058, 4.309, 0.723], [5.678, 0.803, 1.37], [10.347, 2.073, 7.35], [2.34, 2.995, 0.34], [1.543, 4.763, 5.614], [0.031, 9.122, 1.016], [1.996, 1.986, 5.768], [10.745, 10.189, 4.729], [8.434, 8.893, 4.688], [7.478, 9.068, 1.323], [1.525, 5.199, 10.162], [6.634, 7.71, 3.554], [6.835, 5.584, 7.029], [3.259, 5.11, 1.248], [9.107, 9.726, 7.236], [10.569, 0.164, 9.202], [3.678, 5.202, 4.034], [3.079, 2.915, 7.8], [3.025, 9.118, 9.189], [0.638, 7.977, 3.148], [2.185, 7.892, 1.12], [7.321, 2.478, 2.281], [9.698, 4.96, 2.773], [4.275, 1.38, 6.245], [8.421, 6.628, 1.394], [2.382, 9.035, 4.934], [3.247, 0.87, 2.551], [8.468, 0.999, 6.027], [8.977, 0.159, 0.55], [10.332, 2.621, 9.721], [9.647, 4.829, 0.226], [4.01, 7.31, 5.488], [6.426, 5.804, 9.41], [4.749, 9.643, 4.816], [6.085, 1.076, 4.15], [6.261, 10.557, 7.071], [0.326, 7.238, 5.879], [3.914, 4.534, 9.797], [8.712, 0.595, 3.556], [0.19, 7.97, 9.101], [0.002, 5.317, 8.112], [10.628, 2.268, 4.518], [1.759, 0.465, 0.075], [8.532, 9.029, 9.793], [9.643, 4.403, 5.675], [0.115, 6.608, 1.22], [3.842, 8.124, 3.083], [4.246, 5.309, 6.883], [4.888, 3.154, 2.699], [8.416, 1.279, 8.754], [0.379, 1.003, 2.012], [1.997, 3.157, 3.008], [8.023, 2.997, 4.656], [4.396, 0.635, 9.964], [6.98, 4.905, 3.188], [4.857, 7.809, 8.037], [5.491, 6.901, 1.264]], "P": [[7.518, 7.688, 4.787], [9.926, 1.544, 8.719], [3.622, 7.763, 8.901], [7.985, 9.865, 0.153], [9.605, 5.705, 1.456], [2.937, 1.68, 6.9], [0.784, 7.976, 1.654], [6.927, 4.822, 8.34], [2.677, 4.423, 10.769], [5.272, 10.723, 0.211], [3.757, 8.542, 4.525]], "Si": [[6.376, 3.82, 2.187], [7.581, 1.736, 3.7]]}}, "run_times": ["melt and quench on the learned potential PET-MAD-S 1.6 (with VASP's single points, to correct its pressure), 6 runs (97 to 102 atoms): 5,980 to 7,479 s each on 4 vCPUs (AMD EPYC).", "r²SCAN+rVV10 relaxation in VASP, 6 runs (97 to 102 atoms): 192 to 447 s each on 16 vCPUs (AMD EPYC, Intel Xeon).", "r²SCAN response to a field in VASP, 4 runs (99 to 102 atoms): 781 to 2,260 s each on 16 vCPUs (AMD EPYC).", "r²SCAN+rVV10 force constants in VASP, 4 runs (99 to 102 atoms): 499 to 716 s each on 16 vCPUs (AMD EPYC).", "r²SCAN+rVV10 elastic constants in VASP, 6 runs (97 to 102 atoms): 581 to 1,709 s each on 16 vCPUs (AMD EPYC).", "HSE06 levels in VASP, 4 runs (99 to 102 atoms): 84 to 122 s each on 16 vCPUs (AMD EPYC, Intel Xeon).", "r²SCAN optical spectrum in VASP, 4 runs (99 to 102 atoms): 290 to 890 s each on 16 vCPUs (AMD EPYC, Intel Xeon)."]}